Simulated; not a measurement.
{"formula": "TbB6", "space_group": "Pm-3m", "property": "surface energy and work function", "of": {"face": "(1 1 0)", "termination": "half a plane of TbB2, with 2 B at 0.87 Å beneath it as cut"}, "method": {"name": "r²SCAN on a slab", "program": "our DFT code", "known_error": "In our r²SCAN tests, work functions were 0.2 eV too low on average and up to 0.7 (37 faces of 16 crystals), and five elements' mean surface energies within 21% of measurement; compounds' are untested."}, "notes": ["The surface stress is rough: in our test on one face of a metal, it went from 0.8 to 1.9 N/m with the mesh and the thickness.", "The cut leaves half of one plane on each side, and a face that ends in a whole plane can have very different values.", "The cut breaks 50.8 Tb–B (3.00 Å) and 25.4 B–B (1.74 Å) bonds per nm², for the two new faces together.", "The slab is bare and stoichiometric. A learned potential (PET-OMat) chose its cut and starting positions, from which r²SCAN relaxed it. A reconstruction may have been missed, and no other thickness was tried.", "The remaining notes are on the crystal's structure and ground state.", "Tb is calculated as trivalent, with its 4f electrons held in the core, so their moment and levels are left out. Its PAW file is pslibrary's, regenerated with an added f projector that was set by agreement with VASP."], "values": {"surface_energy_J_per_m2": 1.7, "work_function_eV": 3.88, "tensile_surface_stress_averaged_over_directions_N_per_m": 1.7, "outer_atoms_move_out_from_slab_middle_A": {"B": -0.04, "Tb": -0.41}}, "measured": ["Measured on TbB6 (Pm-3m): work function 3.26 eV (thermionic).", "Measured on TbB6 (Pm-3m): work function 3.26 eV (thermionic emission)."], "structure": {"cell": {"a": 4.089}, "sites": [["Tb", "1a", 0, 0, 0], ["B", "6f", 0.1989, 0.5, 0.5]], "relaxed_in": "r²SCAN", "starting_structure": "a calculated one from the Materials Project", "slab": {"atoms": 56, "thickness_A": 11.6, "surface_cell": {"a": 5.78, "b": 8.18, "gamma": 90.0}}}, "ground_state": {"method": "r²SCAN", "program": "our DFT code", "energy_above_hull_meV_per_atom": 5, "magnetic_order_without_4f_moments": "none"}, "run_times": {"this_property": ["The learned potential PET-OMat, first guess at the structure, which DFT may not use (7 atoms): 7 s on 4 vCPUs (AMD EPYC).", "The learned potential PET-OMat, screening and relaxations of candidate slabs, 3 runs (at most 112 atoms): from 67 s (1 face) to 6.9 min (7 faces) on 16 vCPUs, summing to 9.7 min.", "Our DFT code, r²SCAN relaxation in a fixed cell, 3 runs (cell with vacuum): from 7 s (35 atoms, 49 k-points, 5 steps) to 38 s (56 atoms, 45 k-points, 6 steps) on 16 vCPUs (AMD EPYC), summing to 72 s.", "Our DFT code, r²SCAN single point, 5 runs: from 15 s (35 atoms, 100 k-points, cell with vacuum) to 41 s (56 atoms, 98 k-points, cell with vacuum) on 16 vCPUs (AMD EPYC), summing to 2.0 min.", "Our DFT code, r²SCAN single point (7 atoms, 2,800 k-points): 26 s on 4 vCPUs (AMD EPYC).", "Together these used 3.5 vCPU-hours.", "These runs were for 3 cuts of its faces together."]}}